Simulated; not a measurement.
{"formula": "Y3Zr2Sb3", "space_group": "P6_3/mcm", "property": "plasma frequency and Fermi velocity", "method": {"name": "r²SCAN+rVV10", "program": "The DFT code and BoltzTraP2 26.3.1", "known_error": "In our tests on 28 metals, its plasma frequencies missed the measured ones by 13% in the median and were mostly too high, most of all in the magnets Fe and FeSn, at 1.7 and 2.6 times the measured."}, "notes": ["BoltzTraP2 interpolated the bands from 768 irreducible k-points. The sums over the Fermi surface are at 300 K, without spin–orbit coupling. The plasma frequency is Drude's, unscreened. All electrons are taken to have one mean free path λ, which isn't calculated. Correlations that make electrons heavier are left out."], "values": {"plasma_frequency_eV": 2.94, "rms_fermi_velocity_1e5_m_per_s": 4.25, "resistivity_times_mean_free_path_1e-16_ohm_m2": 25.7, "lowest_plasma_frequency_eV": 2.64, "highest_plasma_frequency_eV": 3.47, "resistivity_times_mean_free_path_along_best_axis_1e-16_ohm_m2": 20.2, "resistivity_times_mean_free_path_along_worst_axis_1e-16_ohm_m2": 29.8}, "structure": {"cell": {"a": 8.786, "c": 5.985}, "sites": [["Y", "6g", 0.2518, 0, 0.25], ["Zr", "4d", "1/3", "2/3", 0], ["Sb", "6g", 0.6082, 0, 0.25]], "relaxed_in": "r²SCAN+rVV10", "starting_structure": "a calculated one from the Alexandria database"}, "ground_state": {"method": "r²SCAN+rVV10", "program": "dft", "energy_above_hull_meV_per_atom": 31, "magnetic_order": "none"}, "notes_on_the_results": {"notes": ["The plasma frequency is 2.64 eV in the ab plane and 3.47 along c, with a root mean square of 2.94. On their own k-mesh, these sums have 0.46 states per eV and atom at the Fermi level.", "The resistivity times λ is 29.8 × 10⁻¹⁶ Ω m² in the ab plane and 20.2 along c, with a harmonic mean of 25.7."]}, "run_times": {"this_property": ["r²SCAN+rVV10 single point with band energies, 9 runs (16 atoms, 175 k-points): from 11 s (bands at 30 k-points) to 55 s (bands at 768 k-points) on 16 vCPUs (AMD EPYC), summing to 4.8 min.", "BoltzTraP2, band interpolation and Boltzmann transport, 5 runs (16 atoms): from 2 s (9 bands, 30 irreducible k-points) to 7 s (8 bands, 768 irreducible k-points) on 4 vCPUs (AMD EPYC), summing to 19 s.", "Together these used 78 vCPU-minutes."]}}